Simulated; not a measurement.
{"formula": "FeTaSe3", "space_group": "Cmc2_1", "property": "band gap", "method": {"name": "HSE06, without phonons or spin–orbit coupling", "program": "dft", "known_error": "In our tests on 44 magnetic insulators of 3d metals, HSE06 missed the measured gap, mostly an edge of absorption, by 0.7 eV on average, and was usually too wide."}, "notes": ["Whether the gap is direct is judged in the zone of the magnetic cell, which is twice as large as the crystal's primitive cell and folds its bands.", "HSE06 can open a false gap in a magnetic chalcogenide, pnictide or intermetallic compound of V, Cr, Fe, Co or Ni that is really a metal, or make a real gap far too wide: in one of our tests three times the measured one.", "HSE06 with spin–orbit coupling isn't set up here for magnets.", "Spin–orbit coupling, which is left out, may change this gap.", "The remaining notes are on the crystal's structure and ground state.", "r²SCAN+rVV10 can give a metal moments that are too large, or that the real one lacks, and can choose the wrong order."], "caution": "The crystal's structure or ground state is in some doubt; see the notes after the results.", "values": {"band_gap_eV": 0.08, "gap_type": "indirect", "least_direct_gap_eV": 0.34, "band_gap_with_spin_orbit_eV": null}, "structure": {"cell": {"a": 3.529, "b": 20.271, "c": 6.067}, "sites": [["Fe", "4a", 0, 0.1211, 0], ["Ta", "4a", 0, 0.3417, 0.1693], ["Se", "4a", 0, 0.1126, 0.3964], ["Se", "4a", 0, 0.2318, 0.8576], ["Se", "4a", 0, 0.4473, 0.3803]], "relaxed_in": "r²SCAN+rVV10", "starting_structure": "a calculated one from the Alexandria database"}, "ground_state": {"method": "r²SCAN+rVV10", "program": "dft", "energy_above_hull_meV_per_atom": 41, "band_gap_eV": 0.0, "band_gap_with_spin_orbit_eV": 0.0, "magnetic_order": "antiferromagnetic"}, "notes_on_the_results": {"notes": ["The remaining notes are on the crystal's structure and ground state.", "The crystal's relaxation began in space group Ama2 with 10 atoms in the primitive cell, and didn't keep that symmetry.", "Another structure of this formula, one built by analogy in space group P2_1/m, lies 30 meV per atom below the crystal.", "The ground state's bands, in r²SCAN+rVV10, touch or overlap only slightly, and that functional can close a real gap."]}, "run_times": {"this_property": ["HSE06 single point with band energies, 3 runs (20 atoms, 48 k-points, spin-polarised): from 3.5 min to 3.8 min (both of those: bands at 11 k-points) on 32 vCPUs (Intel Xeon), summing to 11 min.", "PBEsol+U single point, 2 runs (20 atoms, 8 k-points, spin-polarised): 14 to 27 s each on 4 vCPUs (Intel Xeon).", "PBEsol+U search for the lowest filling of the orbitals (20 atoms, 8 k-points, spin-polarised, light settings): 85 s on 4 vCPUs (Intel Xeon).", "Together these used 5.9 vCPU-hours."]}}